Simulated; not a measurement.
{"title": "A matched pair for the selective deposition of Ru: Ru(chd)(CO)₃, with no inhibitor, on Si₃N₄ and on SiO₂", "precursor": "Ru(chd)(CO)₃ [tricarbonyl(1,3-cyclohexadiene)ruthenium]", "co-reactant": "H₂ [hydrogen]", "series": ["Selective deposition: Ru(chd)(CO)₃ [tricarbonyl(1,3-cyclohexadiene)ruthenium], with no inhibitor, on two surfaces. The first is each member in turn, and the second is amorphous SiO₂ with 4.1 OH per nm²", "Selective deposition: each precursor, with no inhibitor, on two surfaces. The first is amorphous Si₃N₄ with 4.3 NH₂ and 4.3 NH per nm², and the second is amorphous SiO₂ with 4.1 OH per nm²"], "method": "Plane-wave PAW DFT, on periodic slabs. Learned potentials quenched any glass and proposed the poses and paths, and r²SCAN+rVV10 refined the lowest, so it gives the structures, bond lengths and charges. The other functionals' energies are single points on those structures, with hybrids only where the slab has a gap. A lower pose or path may exist, and only a few sorts of first reaction were searched.", "known_errors": "Such calculations failed our test of whether they predict a measured selectivity. A kinetic rule, which we fixed beforehand, turned their energies into a call of growth on one surface, on the other, or with no selectivity. It was right for 22 of 50 published cases (44%), where always saying “no selectivity” is right for 25. Of the 25 selective cases it got 6 and had 3 backwards, and it called 9 of the other 25 selective. Where all the functionals agreed it was right for 19 of 38. On 24 further cases it got 11, as does that same guess. This tests the slabs, the energies and that rule together, and says nothing of any one energy's accuracy. The simpler comparisons of rates that are given here weren't tested themselves, and neither they nor the methods' agreement should be read as a forecast of whether or where a film grows. Each surface is one small, ideal patch, which is taken to stay as it is. A rate is that of the most reactive site that was found, however scarce, so a face with few such sites can seem as reactive as one with many. Steps, grain boundaries, dirt, later reactions, the precursor's decomposition in the gas and the growth of nuclei are left out, so a ratio of first steps' rates isn't a film's selectivity. This method's transition states missed our check against measurements: r²SCAN+rVV10 put 18 of 19, mostly of small molecules on silicon and metals, lower against the gas than experiments do, and was off by 0.38 eV on average (76% of their mean size, or 3.7 decades in a rate at 250 °C), and rev-vdW-DF2 by 0.30 eV (59%). A second check judged r²SCAN+rVV10's mean errors by pass marks that we fixed beforehand. Its measurements are mostly of small molecules, and its desorptions mostly of weakly bound ones, near 200 K. The 55 free-energy barriers to desorption from metals were 22% off, mostly too high, which passes, but is no better than guessing one value for all (rev-vdW-DF2 was 30% off, mostly too low, and misses). Without Au and Ag r²SCAN+rVV10's error is 32%, which would miss. The 31 on bare oxides and graphite were 18% off, which passes (rev-vdW-DF2 was 29% off, and misses). The 20 prefactors of desorption were 1.5 decades off, mostly too high, which only just passes, but is no better than guessing one value for all. The 16 free-energy barriers to a first reaction on metals were 26% off, mostly too low, which misses (rev-vdW-DF2 was 26% off, mostly too low, and misses). The 14 free-energy barriers to a layer's decomposition on metals were 51% off, mostly too high, which misses, and is no better than guessing one value for all (rev-vdW-DF2 was 50% off, and misses). The worst was four times too high, in a perfect layer that left its fragments no free site, and 3 more layers gave no value. The 10 chances that a precursor reacts at a collision were 4.2 decades off, too high in 8, which misses, and is no better than guessing one value for all (rev-vdW-DF2 was 4.0 decades off, too high in 8, and misses). About half of those references are our estimates from the dose that saturates a face, whereas the calculation is for its best site. The 12 chances that H₂ or CH₄ reacts at a collision with a metal were 1.6 decades off, too high in 12, which passes (rev-vdW-DF2 was 1.0 decades off, too high in 10, and passes). The 43 full layers' densities were 27% off, which misses. On metals the outcome was right for 42 of 43 molecules that react on heating, and 18 of 27 that leave whole, which misses. Another 5 of its slowest cases hadn't ended. No rate was checked for a precursor of Mo, Ru or Hf, on a native oxide, or for any precursor on a layer. The Si₃N₄ slab isn't in its lowest form. The values here count from the slab as it was prepared, unless they say otherwise. The SiO₂ slab isn't in its lowest form. The values here count from the slab as it was prepared, unless they say otherwise.", "definitions": "Energies are electronic ones, in eV, with no zero-point term. A binding energy, a top and a reaction energy count from the surface and the molecule apart, and are negative where they lie lower. A reaction's top is its highest saddle, or what stands in for one, and its products may lie higher still. Its barrier is that top above the whole molecule's bound state, as it's given. No barrier was searched between that state and the gas or a path's start, so the desorption barrier is taken as the binding's size. A reaction's values are those of the site where its path was followed, and its product may lie lower at another. A table of the fastest reaction's rates takes each method's own fastest at each temperature. A star marks what is bound to the surface, and ·H a molecule or ligand that has taken up a hydrogen.", "rates": {"about": "Rates are by transition-state theory, from each named method's energies on r²SCAN+rVV10's structures, with a value for each temperature. The spread is the range of the methods' logarithms. rev-vdW-DF2 and optB88-vdW are close kin, so their agreement shows little. Gases are ideal, with their translation, rigid rotation, symmetry number and spin. Calculated vibrations are r²SCAN+rVV10's harmonic ones, of the whole molecule and of the surface's light atoms that it engages. A small imaginary one counts as real, and any under 50 cm⁻¹ is raised to that. Estimated vibrations come from a rule of ours, which turns a gas's rigid motions into soft vibrations and is fitted to calculated ones, so their prefactors are only typical ones. On 919 calculated states, most of them outside that fit, it misses the free energy's thermal part by 12% on average (about 13-fold in a rate at 280 °C), and by far more with bulky ligands, so it's shifted to match a like calculated state where there is one. Where H₂ meets a precursor's fragment, the estimate for a top or an added product is instead the median of the like calculated ones, which misses those by 7% on average. Every site is taken to cover 0.2 nm², to match the calculated one, to ignore its neighbours and to trap each molecule that strikes it while it's empty. Desorption follows from that by detailed balance. “At once” marks a constant over kT/h, about 10¹³ s⁻¹, where this theory fails and no spread is given. A reaction's rate is how fast an unreacted site is converted for good, if that were its only reaction. A product can fall back until its by-product leaves, or until a further step uses it up, which is assumed to take a second. Only the time that a site spends unreacted is counted, so a rate can exceed that step's. The rate includes the wait for a molecule, so it can't exceed the collisions, and methods that all reach that limit may still differ on the barrier. Tunnelling, other conformers and a weakly bound molecule's free gliding are left out, so the spread isn't the whole error. These are single steps on an ideal face, and not rates of growth.", "celsius": [150, 250, 350], "pressures_Pa": {"precursor": 10, "co-reactant": 100}}, "surfaces": {"Si₃N₄": {"is": "amorphous Si₃N₄ with 4.3 NH₂ and 4.3 NH per nm²", "note": "This is one patch of 1.2 nm² of one glass, whose sites differ from each other and from other patches'. Its top has tetrahedra that share an edge, which may be unusually reactive.", "slab's_band_edges_from_the_vacuum_eV": {"r²SCAN+rVV10": {"highest_filled": -4.53, "lowest_empty": -0.76}, "HSE06-D3(BJ)": {"highest_filled": -5.15, "lowest_empty": -0.75}}}, "SiO₂": {"is": "amorphous SiO₂ with 4.1 OH per nm²", "note": "This is one patch of 1.5 nm² of one glass, whose sites differ from each other and from other patches'. It has strained small rings, and hollows about 5 Å deep.", "slab's_band_edges_from_the_vacuum_eV": {"r²SCAN+rVV10": {"highest_filled": -8.15, "lowest_empty": -1.93}, "HSE06-D3(BJ)": {"highest_filled": -9.09, "lowest_empty": -1.75}}}}, "precursor_on_the_clean_surfaces": {"Si₃N₄": {"cell": "1.16 nm², 105 atoms before the gas, 1×1 k-points and 540 eV", "whole_molecule": {"held_by": "no bond or hydrogen bond, going by distances", "shortest_distances_Å": {"its H to the face's Si": 2.97}, "bader_charge_of_the_bound_molecule_e": -0.03, "binding_energy_eV": {"r²SCAN+rVV10": -0.8, "rev-vdW-DF2": -0.69, "optB88-vdW": -0.92, "HSE06-D3(BJ)": -0.9, "ωB97M-V": -0.86, "spread": "0.23 eV (29%)"}, "vibrations": "calculated", "desorption": {"log10_prefactor_per_second_at_250_C": 17.8, "log10_rate_constant_per_second": {"r²SCAN+rVV10": [9.5, 11.1, 12.2], "rev-vdW-DF2": [10.8, 12.2, 13.0], "optB88-vdW": [8.1, 10.0, 11.2], "HSE06-D3(BJ)": [8.3, 10.1, 11.3], "ωB97M-V": [8.7, 10.5, 11.6], "spread": [2.7, 2.2, 1.8]}}}, "fastest_reaction_by_r²SCAN+rVV10_at_250_C": {"equation": "Ru(chd)(CO)₃ → Ru(chd)(CO)₂* + CO", "sort": "loss of its CO to the gas", "lengths_at_its_top_Å": {"Ru–C, parting": 2.69, "Ru–N, forming": 2.78}, "barrier_eV": {"r²SCAN+rVV10": 1.63, "rev-vdW-DF2": 1.58, "optB88-vdW": 1.55, "HSE06-D3(BJ)": 1.7, "ωB97M-V": 1.62, "spread": "0.15 eV (9%)"}, "reaction_energy_with_the_by_product_in_the_gas_eV": {"r²SCAN+rVV10": 0.45, "rev-vdW-DF2": 0.5, "optB88-vdW": 0.3, "HSE06-D3(BJ)": 0.29, "ωB97M-V": 0.18, "spread": "0.32 eV (71%)"}, "desorption_barrier_of_the_by_product_eV": {"r²SCAN+rVV10": 0.2, "rev-vdW-DF2": 0.19, "optB88-vdW": 0.23, "HSE06-D3(BJ)": 0.21, "ωB97M-V": 0.19, "spread": "0.04 eV (20%)"}, "vibrations": "calculated", "log10_prefactor_per_second_at_250_C": 13.2}, "log10_rate_of_the_fastest_reaction_per_site_per_second": {"r²SCAN+rVV10": [-11.4, -9.3, -7.9], "rev-vdW-DF2": [-12.0, -9.8, -8.4], "optB88-vdW": [-9.0, -7.4, -6.3], "HSE06-D3(BJ)": [-11.0, -9.0, -7.7], "ωB97M-V": [-10.5, -8.6, -7.3], "spread": [3.0, 2.4, 2.1]}, "other_reactions": [{"equation": "Ru(chd)(CO)₃ → RuC₉H₈O₃(NH₂)*, with what it took from the face in brackets"}, {"equation": "N–H* + Ru(chd)(CO)₃ → N–Ru(CO)₃(chd·H)*", "notes_on_the_results": {"doubts": ["At 250 °C its product mostly falls back.", "A path with a saddle 1.22 eV lower was passed over, for its poorer product or its other stages."]}}]}, "SiO₂": {"cell": "1.45 nm², 101 atoms before the gas, 1×1 k-points and 540 eV", "whole_molecule": {"held_by": "2 hydrogen bonds between its O and the face's H", "shortest_distances_Å": {"its O to the face's H": 1.79}, "bader_charge_of_the_bound_molecule_e": 0.03, "binding_energy_eV": {"r²SCAN+rVV10": -0.96, "rev-vdW-DF2": -0.81, "optB88-vdW": -1.17, "HSE06-D3(BJ)": -1.04, "ωB97M-V": -0.96, "spread": "0.36 eV (37%)"}, "vibrations": "calculated", "desorption": {"log10_prefactor_per_second_at_250_C": 19.0, "log10_rate_constant_per_second": {"r²SCAN+rVV10": [8.9, 10.8, 12.1], "rev-vdW-DF2": [10.7, 12.3, "at once"], "optB88-vdW": [6.4, 8.8, 10.4], "HSE06-D3(BJ)": [7.9, 10.1, 11.5], "ωB97M-V": [8.9, 10.8, 12.1], "spread": [4.3, 3.5, null]}}}, "fastest_reaction_by_r²SCAN+rVV10_at_250_C": {"equation": "Ru(chd)(CO)₃ → Ru(chd)(CO)₂* + CO", "doubts": ["Some of these results are doubtful; see the notes after them."], "sort": "loss of its CO to the gas", "lengths_at_its_top_Å": {"Ru–C, parting": 3.04, "Ru–O, forming": 2.7}, "barrier_eV": {"r²SCAN+rVV10": 1.84, "rev-vdW-DF2": 1.8, "optB88-vdW": 1.75, "HSE06-D3(BJ)": 1.83, "ωB97M-V": 1.55, "spread": "0.29 eV (16%)"}, "reaction_energy_with_the_by_product_in_the_gas_eV": {"r²SCAN+rVV10": 0.91, "rev-vdW-DF2": 0.96, "optB88-vdW": 0.65, "HSE06-D3(BJ)": 0.76, "ωB97M-V": 0.55, "spread": "0.41 eV (45%)"}, "the_same_with_the_product_settled_to_a_lower_form_which_the_rates_do_not_use_eV": {"r²SCAN+rVV10": 0.72, "rev-vdW-DF2": 0.78, "optB88-vdW": 0.41, "HSE06-D3(BJ)": 0.58, "ωB97M-V": 0.39, "spread": "0.39 eV (54%)"}, "desorption_barrier_of_the_by_product_eV": {"r²SCAN+rVV10": 0.13, "rev-vdW-DF2": 0.11, "optB88-vdW": 0.16, "HSE06-D3(BJ)": 0.14, "ωB97M-V": 0.12, "spread": "0.05 eV (38%)"}, "vibrations": "calculated and estimated", "log10_prefactor_per_second_at_250_C": 14.9, "notes_on_the_results": {"doubts": ["Another proposed path, which might be lower, came to nothing in DFT."]}}, "log10_rate_of_the_fastest_reaction_per_site_per_second": {"r²SCAN+rVV10": [-8.2, -9.3, -7.9], "rev-vdW-DF2": [-10.3, -10.4, -8.8], "optB88-vdW": [-5.8, -6.6, -5.6], "HSE06-D3(BJ)": [-9.1, -8.5, -7.2], "ωB97M-V": [-7.9, -6.6, -5.6], "spread": [4.5, 3.8, 3.2]}, "other_reactions": [{"equation": "O–H* + Ru(chd)(CO)₃ → O–Ru(CO)₃(chd·H)*", "doubts": ["Its top is the highest structure on the lowest way through all that DFT's search calculated, and may be no true saddle."], "notes_on_the_results": {"doubts": ["At 250 °C its product mostly falls back."]}}]}}, "co_reactant_on_what_the_precursor_leaves_at_250_C": {"SiO₂": {"the_fragment": "It's the product of Ru(chd)(CO)₃ → Ru(chd)(CO)₂* + CO. The fragment is taken as given. By r²SCAN+rVV10 at 250 °C and 10 Pa it forms at 10^-9.3 s⁻¹ for each site. That first reaction has doubts of its own. An atom that is called the face's may be the fragment's.", "cell": "1.45 nm², 120 atoms before the gas, 1×1 k-points and 540 eV", "whole_molecule": {"held_by": "no bond or hydrogen bond, going by distances", "shortest_distances_Å": {"its H to the face's H": 2.26}, "bader_charge_of_the_bound_molecule_e": 0.0, "binding_energy_eV": {"r²SCAN+rVV10": -0.07, "rev-vdW-DF2": -0.02, "optB88-vdW": -0.06, "HSE06-D3(BJ)": -0.05, "spread": "0.05 eV"}, "vibrations": "calculated", "desorption": {"log10_rate_constant_per_second": {"r²SCAN+rVV10": ["at once", "at once", "at once"], "rev-vdW-DF2": ["at once", "at once", "at once"], "optB88-vdW": ["at once", "at once", "at once"], "HSE06-D3(BJ)": ["at once", "at once", "at once"]}}}, "fastest_reaction_by_r²SCAN+rVV10_at_250_C": {"equation": "Ru(chd)(CO)₂* + H₂ → Ru(chd)(CO)₂(H₂), which leaves the face", "doubts": ["Its top is the highest structure on the lowest way through all that DFT's search calculated, and may be no true saddle.", "Some of these results are doubtful; see the notes after them."], "sort": "displacement of the whole fragment from the face", "lengths_at_its_top_Å": {"Ru–O, parting": 2.81, "Ru–H, forming": 4.27}, "top_eV": {"r²SCAN+rVV10": 0.05, "rev-vdW-DF2": 0.02, "optB88-vdW": -0.01, "HSE06-D3(BJ)": 0.04, "ωB97M-V": 0.11, "spread": "0.12 eV"}, "reaction_energy_with_the_by_product_in_the_gas_eV": {"r²SCAN+rVV10": 0.48, "rev-vdW-DF2": 0.43, "optB88-vdW": 0.81, "HSE06-D3(BJ)": 0.48, "ωB97M-V": 0.46, "spread": "0.38 eV (79%)"}, "desorption_barrier_of_the_by_product_eV": {"r²SCAN+rVV10": 1.04, "rev-vdW-DF2": 0.93, "optB88-vdW": 1.27, "HSE06-D3(BJ)": 1.14, "ωB97M-V": 1.02, "spread": "0.34 eV (33%)"}, "vibrations": "calculated and estimated", "log10_prefactor_per_second_at_250_C": 13.3, "notes_on_the_results": {"doubts": ["An approximate top stands in for its transition state, so its rate is rough.", "Its top has no imaginary vibration among the atoms that were moved, so it's very flat, or needs more of the face to move."]}}, "log10_rate_of_the_fastest_reaction_per_site_per_second": {"r²SCAN+rVV10": [3.3, 3.9, 4.2], "rev-vdW-DF2": [3.7, 4.2, 4.5], "optB88-vdW": [-0.7, 1.1, 2.3], "HSE06-D3(BJ)": [3.4, 3.9, 4.3], "spread": [4.4, 3.1, 2.2]}, "other_reactions": [{"equation": "Ru(chd)(CO)₂* + H₂ → RuH(CO)₂(chd·H)*, and then RuC₈H₁₀O₂ leaves to the gas", "doubts": ["Its top is the highest structure on the lowest way through all that DFT's search calculated, and may be no true saddle.", "Some of these results are doubtful; see the notes after them."], "r²SCAN+rVV10": {"top_eV": 0.05, "reaction_energy_with_the_by_product_in_the_gas_eV": 0.32}, "notes_on_the_results": {"doubts": ["A stretch of that way, between two like minima, has no located saddle, and a higher one may lie there.", "Its top has no imaginary vibration among the atoms that were moved, so it's very flat, or needs more of the face to move.", "Its by-product was taken away and the rest relaxed. A short scan of any bond that held it met nothing harder than the reaction itself, but no saddle was searched for, so the rate is an upper limit."]}}, {"equation": "Ru(chd)(CO)₂* + H₂ → Ru(chd)(CO)(H₂)* + CO", "doubts": ["Its top is the highest structure on the lowest way through all that DFT's search calculated, and may be no true saddle."], "r²SCAN+rVV10": {"top_eV": 1.33, "reaction_energy_with_the_by_product_in_the_gas_eV": 1.51}, "notes_on_the_results": {"doubts": ["At its path's end the fragment's metal has lost its last bond to the face, which the equation doesn't show."]}}]}}, "comparison": {"about": "These are calculated steps on ideal slabs, and no forecast of whether or where a film grows, even where the methods agree. A rule that we built on such steps called 22 of 50 published cases of selective deposition rightly (44%), where always saying “no selectivity” gets 25. What follows comes from the same states as the rates above. The precursor's uptake is how often an empty site gains it for at least a second. Where the bound molecule stays that long, every collision is assumed to count, less any that a calculated saddle before that state turns back. Otherwise it's the collisions times the chance of its likeliest reaction that leaves its central atom there. It has a range where a product can fall back or carry that atom off, or where the whole molecule, if it ignored its neighbours, would fill most sites but leaves within a second, as the further step that uses that state up takes a second or no time. Where r²SCAN+rVV10 has a by-product leave within that second, its calculated exit is the further step, and gives no range.", "log10_of_the_precursor's_uptake_on_Si₃N₄_over_that_on_SiO₂": {"r²SCAN+rVV10": ["-10.9 to -3.1", "-8.7 to 0.0", "-7.1 to 0.0"], "rev-vdW-DF2": ["-11.1 to -1.7", "-8.8 to 0.6", "-7.2 to 0.4"], "optB88-vdW": ["-11.7 to -3.2", "-9.3 to -0.8", "-7.6 to -0.7"], "HSE06-D3(BJ)": ["-11.2 to -1.8", "-8.8 to -0.5", "-7.3 to -0.5"], "ωB97M-V": ["-10.3 to -2.6", "-8.1 to -2.0", "-6.7 to -1.8"], "spread": [1.5, 2.6, 2.2]}, "at_250_C": "By r²SCAN+rVV10, on Si₃N₄ the precursor is taken up by reacting (Ru(chd)(CO)₃ → Ru(chd)(CO)₂* + CO), at about 10^-9 s⁻¹. On SiO₂ the precursor is taken up by reacting (Ru(chd)(CO)₃ → Ru(chd)(CO)₂* + CO), at about 10^-9 s⁻¹, or at very roughly 10^-1 s⁻¹ if the product of another path (O–H* + Ru(chd)(CO)₃ → O–Ru(CO)₃(chd·H)*), which can fall back, is used up at once. On SiO₂ that reaction may have an easier way than the one that is given, so the rate may be too low. Its calculated uptake is left undecided between the two by r²SCAN+rVV10, rev-vdW-DF2, optB88-vdW and HSE06-D3(BJ), but at least tenfold faster on SiO₂ by ωB97M-V."}, "run_times": {"about": "Measured hours of all the calculations that this pair draws on, most of which other records share. A card is a GPU.", "programs": ["dft", "dft", "PET-MAD-S 1.6.0", "dft-python", "simple-dftd3 1.7"], "r²SCAN+rVV10": {"core_hours": 663.05, "card_hours": 0.18}, "rev-vdW-DF2": {"core_hours": 22.12}, "optB88-vdW": {"core_hours": 22.1}, "HSE06-D3(BJ)": {"core_hours": 56.87, "card_hours": 0.12}, "ωB97M-V": {"core_hours": 150.26, "card_hours": 0.25}, "searches, and other runs": {"core_hours": 330.21, "card_hours": 0.41}}}